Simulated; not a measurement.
{"formula": "Ba2PtGa", "space_group": "R3m", "property": "magnetic moments under pressure", "method": {"name": "r²SCAN+rVV10, from cells of slightly less and more volume with the shape and atoms relaxed, at 0 K", "program": "dft", "known_error": "In our tests of r²SCAN on three strongly magnetic metals, the net moment's fall with pressure was within 12% of the measured one in two of them, but three times too small in YFe₂, and in 29 crystals whose d ln m/d ln V was 1 or more, another meta-GGA found no magnetic order in half, and typically differed by a factor of two in the rest."}, "notes": ["Its molecules, chains or layers are only weakly bound to one another, so the modulus, and any slope per GPa, is rough.", "The values leave out spin–orbit coupling."], "caution": "The crystal's structure or ground state is in some doubt; see the notes after the results.", "values": {"log_moment_slope_with_log_volume": -2.54, "hydrostatic_bulk_modulus_GPa": 13.9}, "structure": {"cell": {"a": 4.483, "c": 25.746}, "sites": [["Ba", "3a", 0, 0, 0], ["Ba", "3a", 0, 0, 0.1649], ["Pt", "3a", 0, 0, 0.4162], ["Ga", "3a", 0, 0, 0.749]], "relaxed_in": "r²SCAN+rVV10", "starting_structure": "a calculated one from the Alexandria database"}, "ground_state": {"method": "r²SCAN+rVV10", "program": "dft", "energy_above_hull_meV_per_atom": 28, "magnetic_order": "ferromagnetic", "kind_of_order_is_decided_in_this_method": false}, "notes_on_the_results": {"notes": ["With 2% less and more volume (steps of 0.02 in ln V), and the shape and atoms relaxed, in the same magnetic order, the pressure changes by +0.30 and −0.26 GPa, which is a bulk modulus of 13.9 GPa. Each 1% of volume changes a by 0.17% and c by 0.66%.", "The integral of the spin density's size, which is 0.22 μB per atom, changes by +4.26% when squeezed and by −5.91% when stretched, so d ln m/d ln V is −2.54. The net moment changes by +0.028 and −0.035 μB per formula unit.", "The remaining notes are on the crystal's structure and ground state.", "The magnetic order is undecided, since no order with opposed spins was tried. DFT often gives a metal weak moments that the real one lacks, so this one's may not be real."]}, "run_times": {"this_property": ["r²SCAN+rVV10 relaxation in a fixed cell, 5 runs (4 atoms, 1,728 k-points, spin-polarised): from 35 s (1 step) to 82 s (4 steps) on 16 vCPUs (AMD EPYC), summing to 4.7 min."]}}